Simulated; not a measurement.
{"formula": "Na3SF", "space_group": "Pnma", "property": "relaxed structure and formation energy", "method": {"name": "r²SCAN", "program": "dft", "known_error": "On compounds other than oxides and halides in our tests, it missed measured formation enthalpies by 0.06 eV per atom and volumes by 1.6% on average. Its competing phases and elements may have used any of our builds. Put on one zero, their energies agreed within 0.13 meV per atom in nine of ten, but about one magnetic run in fifty ended in another state."}, "notes": ["A learned potential took the relaxation's first steps, and DFT finished it. No distortion of lower symmetry was looked for, except any that an order of spins or orbitals brings, so the crystal may be unstable against one.", "The hull is built from a list of measured and predicted phases of these elements, in the same method. Most of those were relaxed by a learned potential and then loosely by DFT, which in a few left the potential's cell as it was.", "A label such as Na1 counts that element's sites, in the structure's order.", "The formation energy is relative to bcc Na, orthorhombic S₈ and F₂ molecules.", "Our list of phases has no other structure of this formula, so none was compared.", "The gap in r²SCAN is typically 20 to 30% too narrow, by our tests."], "values": {"formation_energy_eV_per_atom": -1.906, "energy_above_hull_meV_per_atom": 38, "cohesive_energy_eV_per_atom": 3.32, "band_gap_eV": 3.23, "gap_is_direct": false, "least_direct_gap_eV": 3.28, "density_g_per_cm3": 2.3, "volume_Å3_per_atom": 17.3, "magnetic_order": "none", "dimensions_of_bonding": 3, "is_polar": false, "nearest_neighbours_Å": {"Na–F": 2.24, "Na–S": 2.77}, "neighbours": {"Na1": "2 F at 2.24 Å (159° apart), 4 S (2 at 2.78 to 2.83 and 2 at 3.47 to 3.56 Å) and 8 Na at 3.16 to 3.21 Å [NaF₂S₄ octahedron, uneven bonds, angles 77 to 106°]", "Na2": "2 F at 2.27 Å (155° apart) and 3 S (1 at 2.77, 1 at 3.02 and 1 at 3.05 Å) [NaF₂S₃ square pyramid]", "S": "10 Na (8 at 2.77 to 3.05 and 2 at 3.47 to 3.56 Å)", "F": "6 Na (2 at 2.24 and 4 at 2.27 Å)"}, "lowest_mixture_of_other_formulas": [{"formula": "Na2S", "space_group": "Fm-3m", "share_of_atoms": 0.6, "formation_energy_eV_per_atom": -1.274, "structure_is_from": "the Materials Project"}, {"formula": "NaF", "space_group": "Fm-3m", "share_of_atoms": 0.4, "formation_energy_eV_per_atom": -2.951, "structure_is_from": "the Materials Project"}], "energy_above_that_mixture_meV_per_atom": 38}, "structure": {"cell": {"a": 6.334, "b": 8.808, "c": 6.204}, "sites": [["Na", "4c", 0.0161, 0.25, 0.0623], ["Na", "8d", 0.2078, 0.0339, 0.7067], ["S", "4c", 0.4577, 0.25, 0.9931], ["F", "4a", 0, 0, 0]], "relaxed_in": "r²SCAN", "before_relaxation": {"source": "a calculated one from the Open Quantum Materials Database", "space_group": "Pnma", "cell": {"a": 6.277, "b": 8.812, "c": 6.216}, "sites": [["Na", "4c", 0.0142, 0.25, 0.0644], ["Na", "8d", 0.2059, 0.034, 0.7053], ["S", "4c", 0.4595, 0.25, 0.9947], ["F", "4a", 0, 0, 0]]}}, "notes_on_the_results": {"notes": ["Through its 4 S and 2 F, Na1 shares faces with 4 Na, edges with 8 Na, and corners with 18 Na (Na–F/S–Na 107 to 180°). Through its 3 S and 2 F, Na2 shares faces with 2 Na, edges with 8 Na, and corners with 15 Na (Na–F/S–Na 107 to 180°).", "The relaxed crystal is itself among the listed phases, one from OQMD.", "No moments survive from a start with parallel spins.", "The band gap is indirect, from the zone-boundary point k = (0.5, 0, 0.5) to Γ. The least direct gap lies at Γ. Here k is in the reciprocal axes of the conventional cell."]}, "run_times": {"relaxation_and_ground_state": ["The learned potential PET-MAD, first guess at the structure, which DFT may not use (20 atoms): 14 s on 4 vCPUs (Intel Xeon).", "r²SCAN single point, 2 runs (20 atoms): 29 s (36 k-points, spin-polarised) and 31 s (120 k-points) on 4 vCPUs (Intel Xeon).", "r²SCAN relaxation (20 atoms, 36 k-points, 5 steps): 8 s on 16 vCPUs (Intel Xeon).", "r²SCAN single point with band energies (20 atoms, 36 k-points, bands at 67 k-points): 7 s on 16 vCPUs (AMD EPYC).", "r²SCAN single point with band energies, 5 runs (20 atoms, 36 k-points): from 14 s to 22 s (both of those: bands at 7 k-points) on 4 vCPUs (Intel Xeon), summing to 90 s.", "Together these used 15 vCPU-minutes."]}}